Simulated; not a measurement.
{"series": "Core levels after adsorption of compounds of Mo on hydroxylated monoclinic HfO₂(001), with 7.6 bridging OH per nm²", "what_changes": "the ligands", "about": "These values are gathered from the members' own records, and the series may have further members that aren't given here. A pair of members is compared in the methods that have both. The methods disagree on it if two put it in opposite orders, each by more than any stated margin, and it's otherwise too close to tell if one is within that margin. Signs are counted likewise. A percentage is null where the mean size is within the margin. Agreement between methods doesn't show that they're right.", "quantities": [{"quantity": "Mo 3d5/2 binding energy from the clean face's vacuum level, in eV", "methods_and_checks": ["Plane-wave PAW DFT in VASP 6.6.1, as the difference of total energies with and without a core hole, corrected on a surface for the hole's periodic images. Each functional takes the same structure, which r²SCAN+rVV10 in our DFT code relaxed, mostly from a learned potential's proposal. Each element's binding energies are tied to one measured line, so the functionals' agreement on their size shows little, and it's their changes between members that test them. The runs have a frozen core, and on our test molecules r²SCAN's 2p shifts of Al, Si, P and S were on average 6 to 7% larger than all-electron PySCF's, by up to 0.6 eV, and some metals' were off by as large a share or more. A small shift whose initial- and final-state parts nearly cancel can be off by a larger one. A member with unlike atoms of an element gives the sort that its note names. Unless the quantity names an element, that atom can be of another element from one member to the next, as the one that binds comes first. Outside metals each face has its own zero, its vacuum level, so a change of binding energy between faces includes that of their potentials, and spectra wouldn't show it as it stands. Members can differ in their site and coverage, and their own records have the known errors."], "members": [{"member": "MoO2Cl2", "note": "3d5/2 of Mo in MoO2Cl2, bonded to 2 O and 2 Cl, and to O of the surface; its own record has a doubt; its sort is unchecked against measurements. Its energy was slow to settle, probably as electrons drifted into a level that the hole pulls down, so every functional's value may include some or all of that transfer.", "r²SCAN": 237.91, "HSE06": 238.73, "PBEsol": 237.37}, {"member": "MoF6", "note": "3d5/2 of Mo in MoF6, bonded to 6 F, and to O of the surface; its own record has a doubt; its sort is unchecked against measurements. Its energy was slow to settle, probably as electrons drifted into a level that the hole pulls down, so every functional's value may include some or all of that transfer. Its values, but for PBEsol's, are from a second start, which stops sooner, with less transfer of electrons, and where a transfer is real the first may be the better.", "HSE06": 241.0, "PBEsol": 239.15}]}, {"quantity": "shift of the named atom's line from the free molecule's, in eV", "methods_and_checks": ["Plane-wave PAW DFT in VASP 6.6.1, as the difference of total energies with and without a core hole, corrected on a surface for the hole's periodic images. Each functional takes the same structure, which r²SCAN+rVV10 in our DFT code relaxed, mostly from a learned potential's proposal. Each element's binding energies are tied to one measured line, so the functionals' agreement on their size shows little, and it's their changes between members that test them. The runs have a frozen core, and on our test molecules r²SCAN's 2p shifts of Al, Si, P and S were on average 6 to 7% larger than all-electron PySCF's, by up to 0.6 eV, and some metals' were off by as large a share or more. A small shift whose initial- and final-state parts nearly cancel can be off by a larger one. A member with unlike atoms of an element gives the sort that its note names. Unless the quantity names an element, that atom can be of another element from one member to the next, as the one that binds comes first. Outside metals each face has its own zero, its vacuum level, so a change of binding energy between faces includes that of their potentials, and spectra wouldn't show it as it stands. Members can differ in their site and coverage, and their own records have the known errors."], "members": [{"member": "MoO2Cl2", "note": "3d5/2 of Mo in MoO2Cl2, bonded to 2 O and 2 Cl, and to O of the surface; counted from free MoO2Cl2's Mo bonded to 2 O and 2 Cl; its own record has a doubt; its sort is unchecked against measurements. Its energy was slow to settle, probably as electrons drifted into a level that the hole pulls down, so every functional's value may include some or all of that transfer.", "r²SCAN": -1.7, "HSE06": -1.54, "PBEsol": -1.77}, {"member": "MoF6", "note": "3d5/2 of Mo in MoF6, bonded to 6 F, and to O of the surface; counted from free MoF6's Mo bonded to 6 F; its own record has a doubt; its sort is unchecked against measurements. Its energy was slow to settle, probably as electrons drifted into a level that the hole pulls down, so every functional's value may include some or all of that transfer. Its values, but for PBEsol's, are from a second start, which stops sooner, with less transfer of electrons, and where a transfer is real the first may be the better.", "HSE06": -3.83, "PBEsol": -3.76}]}, {"quantity": "shift from the substrate's own line, of a surface atom that the species has changed, in eV", "methods_and_checks": ["Plane-wave PAW DFT in VASP 6.6.1, as the difference of total energies with and without a core hole, corrected on a surface for the hole's periodic images. Each functional takes the same structure, which r²SCAN+rVV10 in our DFT code relaxed, mostly from a learned potential's proposal. Each element's binding energies are tied to one measured line, so the functionals' agreement on their size shows little, and it's their changes between members that test them. The runs have a frozen core, and on our test molecules r²SCAN's 2p shifts of Al, Si, P and S were on average 6 to 7% larger than all-electron PySCF's, by up to 0.6 eV, and some metals' were off by as large a share or more. A small shift whose initial- and final-state parts nearly cancel can be off by a larger one. A member with unlike atoms of an element gives the sort that its note names. Unless the quantity names an element, that atom can be of another element from one member to the next, as the one that binds comes first. Outside metals each face has its own zero, its vacuum level, so a change of binding energy between faces includes that of their potentials, and spectra wouldn't show it as it stands. Members can differ in their site and coverage, and their own records have the known errors."], "members": [{"member": "MoO2Cl2", "note": "4f7/2 of surface Hf bonded to 6 O, and to O of the species; its sort is unchecked against measurements", "r²SCAN": 0.38, "HSE06": 0.4, "PBEsol": 0.36}, {"member": "MoF6", "note": "4f7/2 of surface Hf bonded to 6 O, and to F of the species; its sort is unchecked against measurements", "r²SCAN": 0.46, "HSE06": 0.51, "PBEsol": 0.42}], "agreement": {"margin": 0.1, "all methods": {"on_each_member's_sign": {"agree": 2, "disagree": 0}, "on_each_pair's_order": {"agree": 0, "disagree": 0, "too_close_to_tell": 1}}, "HSE06 against r²SCAN": {"on_each_member's_sign": {"agree": 2, "disagree": 0}, "on_each_pair's_order": {"agree": 0, "disagree": 0, "too_close_to_tell": 1}, "mean_difference": 0.035, "mean_absolute_difference_as_percent_of_the_mean_size": 8.3, "mean_absolute_difference_in_changes_between_members_as_percent_of_their_mean_size": null}, "PBEsol against r²SCAN": {"on_each_member's_sign": {"agree": 2, "disagree": 0}, "on_each_pair's_order": {"agree": 0, "disagree": 0, "too_close_to_tell": 1}, "mean_difference": -0.03, "mean_absolute_difference_as_percent_of_the_mean_size": 7.1, "mean_absolute_difference_in_changes_between_members_as_percent_of_their_mean_size": null}}}]}